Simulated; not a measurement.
{"formula": "Sr3InGaSn2", "space_group": "Imm2", "property": "band gap", "method": {"name": "HSE06, without phonons or spin–orbit coupling", "program": "dft", "known_error": "In our tests HSE06 closed several narrow gaps, of up to 0.3 eV, and an optical one of 0.75 eV. A zero can also be false where the real crystal has a lower symmetry."}, "values": {"band_gap_eV": 0.0, "band_gap_with_spin_orbit_eV": null}, "structure": {"cell": {"a": 4.541, "b": 4.974, "c": 20.185}, "sites": [["Sr", "2a", 0, 0, 0], ["Sr", "2a", 0, 0, 0.3644], ["Sr", "2b", 0, 0.5, 0.6776], ["In", "2b", 0, 0.5, 0.2423], ["Ga", "2b", 0, 0.5, 0.114], ["Sn", "2a", 0, 0, 0.539], ["Sn", "2a", 0, 0, 0.8272]], "relaxed_in": "r²SCAN", "starting_structure": "a calculated one from the Open Quantum Materials Database"}, "ground_state": {"method": "r²SCAN", "program": "dft", "energy_above_hull_meV_per_atom": 21, "band_gap_eV": 0.0, "band_gap_with_spin_orbit_eV": 0.0, "magnetic_order": "none"}, "notes_on_the_results": {"notes": ["HSE06 with spin–orbit coupling wasn't run, since so plain a metal would have no gap with it either."]}, "run_times": {"this_property": ["HSE06 single point with band energies (7 atoms, 64 k-points, bands at 8 k-points): 24 s on 16 vCPUs (AMD EPYC)."]}}